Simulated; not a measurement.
{"material": "amorphous SiO₂/largely crystalline HfO₂ with an oxide layer of 75% Ta and 25% Lu", "family": "dipole layers between amorphous silica and largely crystalline hafnia", "design": {"dopant": "Lu", "codopant": "Ta", "share": 75}, "added_cations_1e14_per_cm2": {"Lu": 1.81, "Ta": 5.44}, "method": "Learned potentials made this structure. NEP89 quenched the two films, and PET-MAD relaxed them, and then, with every mass set to 25 u, melted the middle of the stack at 5000 K, held it at 3200 K for 4.5 ps, cooled it to 1400 K in 9 ps and then to 100 K, and relaxed it. r²SCAN at 500 eV (PAW, Γ point, dipole correction) then relaxed it for up to 12 steps, towards 0.12 eV/Å. Atoms tagged 0 stayed where the potentials put them, and those tagged 2 moved as one body. The undoped stacks' and crystalline oxides' values were calculated beforehand in the DFT code, with the same PAW files. A threshold shift is the vacuum step of a blank, which is the same stack with a layer of HfO₂, less this stack's.", "check_against_measurements": "This method missed its check: for six elements, differences between mean shifts were 0.32 V off, where 0.25 was allowed and predicting no change gives 0.44. That supports a large change's direction, and not its size. The other quantities are unchecked. No measured shift was compared for Lu.", "limits": "There is no silicon channel, gate metal or fixed charge, and the layer was put at the interface by hand. The potentials have no explicit long-range electrostatics. PET-MAD's energies favour large dipoles more than r²SCAN's do, so it probably exaggerates differences between layers. The slab's free faces can set its gap. The melt's height is fixed by an assumed volume for each oxide, which the added thickness mostly repeats.", "note": "This is one small glass. Its step scatters from glass to glass by 0.6 to 1.2 V, depending on the layer, so only the mean of many is a prediction. A state's shares are as the DFT code divides it among the atoms, and another division would give other shares.", "zero_of_the_shifts": "The blank only adds HfO₂ to HfO₂, which should shift nothing, yet its vacuum step lies 0.26 ± 0.05 V from that of the stack with no layer, for an unknown cause. So the zero of these shifts is unsure by about that much, and those from the blank were mostly more negative than the measured ones.", "threshold_shift_of_all_cells_V": {"mean": 0.035, "standard_error": 0.078, "cells": 127, "mean_from_the_stack_with_no_layer": 0.296}, "r2SCAN": {"vacuum_step_hafnia_less_silica_eV": -2.328, "slab_gap_eV": 3.49, "highest_filled_state_shares": {"O": 0.9, "Si": 0.03, "Hf": 0.0, "Ta": 0.0, "Lu": 0.06}, "lowest_empty_state_shares": {"O": 0.38, "Si": 0.0, "Hf": 0.21, "Ta": 0.4, "Lu": 0.0}, "threshold_shift_V": 0.71, "largest_force_left_eV_per_angstrom": 0.086, "dopants": {"Lu": {"effective_coordination_number": 4.65, "oxygen_bond_angstrom": 2.159, "share_of_its_oxygens_on_Si": 0.8, "share_of_its_oxygens_on_Hf": 0.3}, "Ta": {"effective_coordination_number": 4.83, "oxygen_bond_angstrom": 1.928, "share_of_its_oxygens_on_Si": 0.24, "share_of_its_oxygens_on_Hf": 0.64}}, "Si_O_Si_bridges": 41, "oxygens_on_one_Si": 14, "O_O_bonds": 0}, "structure_from_the_learned_potentials": {"cell_angstrom": [10.5, 10.5, 30.0], "elements": "O O O O O O Si Si O Si Si O Si Si O O O Si O O O O O Si O Si O O O O O O Si O O Si Si Si O Si O O O O Si O O O Si O O Si Si Si O Si O O O Si O Si O O O Si O O O Si O O O Hf O Hf O O Hf O O O O O Hf Hf O O O O O O Hf O Hf O O O O Hf O O O O O O Hf Hf Hf Hf O O Hf O O O Hf Hf O O O Hf O O O Hf Hf Hf O Hf O O O Hf Hf O O Hf O O O O O Hf Ta O O O O Ta O Ta O Ta O Ta O O O O O O Lu O Ta O O O Lu O", "tags": "01001011010111000000111110000110010111011001010100001110001000111111111121122112221212221211211211112221111212112222212221212222212112111211211111111111111111111111111111", "positions_angstrom": [[6.141, 8.973, 7.607], [7.635, 9.712, 13.655], [9.391, 1.949, 9.367], [10.166, 5.298, 6.561], [1.162, 7.808, 10.152], [6.963, 2.756, 8.72], [8.328, 3.204, 9.521], [2.371, 2.161, 12.746], [1.742, 6.793, 5.789], [2.069, 6.754, 11.023], [8.683, 5.002, 7.167], [7.377, 4.047, 13.573], [7.778, 2.793, 12.639], [1.6, 3.067, 15.426], [5.403, 3.307, 6.762], [3.148, 7.397, 7.966], [1.824, 9.548, 8.29], [3.17, 6.574, 6.561], [3.683, 3.306, 8.74], [4.172, 9.455, 9.357], [4.998, 10.208, 12.002], [3.896, 1.796, 13.209], [8.734, 0.143, 11.412], [3.777, 2.864, 10.291], [3.549, 6.431, 10.418], [0.199, 6.823, 6.312], [8.494, 9.266, 6.883], [4.538, 7.1, 5.833], [6.724, 8.22, 5.312], [4.392, 1.386, 10.242], [1.024, 4.425, 16.076], [7.877, 6.436, 6.946], [0.592, 8.653, 8.877], [9.138, 2.148, 13.291], [10.077, 9.801, 9.361], [9.017, 0.406, 9.835], [9.665, 1.404, 14.631], [5.239, 0.896, 13.089], [7.638, 0.006, 9.122], [6.256, 7.225, 12.266], [1.269, 5.403, 11.303], [3.407, 5.007, 6.813], [8.854, 4.558, 8.741], [9.741, 8.498, 12.478], [5.357, 8.448, 6.25], [7.159, 8.4, 11.577], [4.016, 9.436, 6.592], [2.916, 2.364, 16.103], [8.147, 7.855, 6.101], [7.968, 3.675, 6.482], [6.979, 1.038, 6.774], [7.304, 10.127, 7.595], [3.978, 10.368, 10.694], [4.895, 5.531, 10.238], [6.526, 1.778, 12.685], [4.506, 4.257, 7.729], [0.11, 7.644, 7.714], [5.345, 5.358, 8.642], [4.815, 7.526, 12.932], [3.329, 9.028, 8.041], [9.567, 7.525, 5.333], [6.842, 2.643, 7.11], [8.05, 3.327, 11.116], [7.178, 6.638, 13.482], [2.149, 7.419, 12.576], [8.043, 5.421, 14.084], [4.699, 4.054, 10.913], [1.695, 8.817, 14.7], [6.114, 6.192, 11.03], [8.362, 9.254, 12.251], [1.261, 1.086, 13.05], [2.51, 10.123, 11.218], [10.3, 3.738, 24.686], [3.154, 9.495, 19.292], [6.992, 10.155, 16.966], [10.299, 10.429, 23.161], [5.049, 9.311, 22.873], [6.842, 6.192, 20.928], [4.932, 6.807, 20.556], [5.048, 6.589, 22.674], [5.05, 4.059, 22.864], [6.797, 3.74, 24.684], [1.536, 5.664, 18.881], [8.549, 9.314, 22.868], [5.177, 1.748, 20.567], [6.799, 5.178, 23.154], [10.301, 6.545, 24.626], [10.297, 1.296, 24.638], [6.806, 2.815, 20.813], [1.548, 9.309, 22.869], [10.267, 5.412, 20.933], [3.119, 5.484, 20.998], [1.548, 7.837, 24.258], [3.332, 2.908, 20.853], [10.268, 4.162, 19.248], [8.55, 4.064, 22.872], [0.383, 2.044, 15.47], [8.604, 0.49, 18.924], [5.44, 0.261, 14.606], [3.497, 7.712, 14.462], [5.057, 1.338, 22.677], [8.549, 6.591, 22.671], [3.296, 8.985, 24.688], [6.794, 0.138, 20.978], [10.379, 8.028, 20.918], [1.528, 0.357, 19.204], [7.639, 1.725, 17.423], [1.549, 2.59, 24.262], [8.708, 6.809, 20.566], [5.048, 7.838, 24.261], [3.875, 10.436, 17.597], [10.2, 2.783, 20.742], [10.301, 5.176, 23.155], [3.3, 6.542, 24.63], [1.553, 6.586, 22.672], [10.297, 8.986, 24.685], [3.299, 10.423, 23.16], [6.828, 9.551, 18.949], [6.798, 6.546, 24.629], [6.799, 8.987, 24.686], [8.55, 1.344, 22.677], [10.329, 9.58, 19.431], [1.551, 4.057, 22.868], [5.947, 2.337, 16.492], [3.3, 3.736, 24.685], [3.3, 5.175, 23.155], [8.548, 7.841, 24.256], [5.05, 2.592, 24.259], [3.302, 1.294, 24.629], [8.442, 1.689, 20.603], [1.545, 1.337, 22.68], [8.586, 8.29, 15.678], [5.369, 8.167, 15.36], [6.799, 10.429, 23.162], [1.576, 1.75, 20.601], [7.12, 7.583, 17.734], [4.848, 5.34, 19.27], [8.549, 2.591, 24.263], [9.596, 5.524, 13.817], [10.247, 0.277, 21.053], [6.803, 1.296, 24.637], [3.463, 0.279, 20.87], [8.454, 1.484, 15.703], [1.526, 6.943, 20.56], [2.057, 6.039, 16.783], [2.448, 2.768, 11.239], [3.213, 8.003, 20.802], [1.484, 8.359, 19.028], [3.04, 7.583, 16.661], [8.509, 6.746, 16.956], [9.132, 5.917, 18.648], [4.345, 1.688, 17.144], [10.461, 9.713, 17.288], [6.676, 9.412, 15.241], [3.297, 4.789, 17.397], [0.01, 8.886, 15.704], [10.037, 10.311, 14.512], [1.943, 3.421, 13.822], [7.842, 5.489, 15.765], [1.517, 3.169, 19.044], [0.118, 7.008, 16.528], [8.443, 8.57, 19.628], [1.086, 9.522, 12.595], [5.982, 1.016, 18.768], [3.233, 4.34, 19.329], [5.171, 8.565, 19.455], [8.695, 3.066, 18.574], [2.61, 5.986, 14.831], [1.063, 5.44, 13.33], [4.222, 2.69, 18.712]]}, "structure_after_r2SCAN": {"cell_angstrom": [10.5, 10.5, 30.0], "elements": "O O O O O O Si Si O Si Si O Si Si O O O Si O O O O O Si O Si O O O O O O Si O O Si Si Si O Si O O O O Si O O O Si O O Si Si Si O Si O O O Si O Si O O O Si O O O Si O O O Hf O Hf O O Hf O O O O O Hf Hf O O O O O O Hf O Hf O O O O Hf O O O O O O Hf Hf Hf Hf O O Hf O O O Hf Hf O O O Hf O O O Hf Hf Hf O Hf O O O Hf Hf O O Hf O O O O O Hf Ta O O O O Ta O Ta O Ta O Ta O O O O O O Lu O Ta O O O Lu O", "tags": "01001011010111000000111110000110010111011001010100001110001000111111111121122112221212221211211211112221111212112222212221212222212112111211211111111111111111111111111111", "positions_angstrom": [[6.141, 8.973, 7.607], [7.577, 9.812, 13.561], [9.391, 1.949, 9.367], [10.166, 5.298, 6.561], [1.173, 7.855, 10.162], [6.963, 2.756, 8.72], [8.329, 3.214, 9.505], [2.37, 2.272, 12.668], [1.742, 6.793, 5.789], [2.118, 6.812, 11.001], [8.683, 5.002, 7.167], [7.357, 4.14, 13.569], [7.797, 2.925, 12.598], [1.738, 3.27, 15.338], [5.403, 3.307, 6.762], [3.148, 7.397, 7.966], [1.824, 9.548, 8.29], [3.17, 6.574, 6.561], [3.683, 3.306, 8.74], [4.172, 9.455, 9.357], [5.059, 10.28, 11.985], [3.889, 1.869, 13.118], [8.822, 0.154, 11.409], [3.815, 2.89, 10.276], [3.589, 6.471, 10.408], [0.199, 6.823, 6.312], [8.494, 9.266, 6.883], [4.538, 7.1, 5.833], [6.724, 8.22, 5.312], [4.468, 1.427, 10.217], [1.115, 4.624, 15.96], [7.877, 6.436, 6.946], [0.592, 8.653, 8.877], [9.233, 2.355, 13.143], [10.077, 9.801, 9.361], [9.022, 0.414, 9.818], [9.862, 1.632, 14.452], [5.268, 1.014, 13.031], [7.638, 0.006, 9.122], [6.305, 7.286, 12.189], [1.311, 5.473, 11.305], [3.407, 5.007, 6.813], [8.854, 4.558, 8.741], [9.733, 8.508, 12.575], [5.357, 8.448, 6.25], [7.226, 8.435, 11.482], [4.016, 9.436, 6.592], [3.091, 2.663, 16.005], [8.147, 7.855, 6.101], [7.968, 3.675, 6.482], [6.979, 1.038, 6.774], [7.304, 10.127, 7.595], [4.044, 10.419, 10.668], [4.922, 5.551, 10.232], [6.567, 1.879, 12.634], [4.506, 4.257, 7.729], [0.11, 7.644, 7.714], [5.345, 5.358, 8.642], [4.863, 7.643, 12.816], [3.329, 9.028, 8.041], [9.567, 7.525, 5.333], [6.842, 2.643, 7.11], [8.036, 3.44, 11.076], [7.202, 6.738, 13.437], [2.178, 7.562, 12.503], [8.035, 5.515, 14.064], [4.716, 4.082, 10.919], [1.727, 9.068, 14.533], [6.158, 6.202, 11.006], [8.383, 9.282, 12.233], [1.193, 1.254, 12.972], [2.574, 10.254, 11.216], [10.427, 4.264, 24.509], [3.277, 9.924, 19.159], [7.13, 10.515, 16.808], [10.425, 10.954, 22.984], [5.175, 9.836, 22.696], [6.963, 6.608, 20.787], [5.064, 7.242, 20.373], [5.174, 7.114, 22.497], [5.176, 4.585, 22.687], [6.923, 4.265, 24.507], [1.659, 6.057, 18.718], [8.675, 9.84, 22.691], [5.325, 2.215, 20.379], [6.925, 5.703, 22.977], [10.428, 7.07, 24.449], [10.423, 1.821, 24.461], [6.937, 3.282, 20.617], [1.674, 9.835, 22.692], [10.412, 5.885, 20.777], [3.25, 5.942, 20.822], [1.674, 8.362, 24.081], [3.48, 3.372, 20.687], [10.4, 4.571, 19.11], [8.676, 4.59, 22.695], [0.598, 2.162, 15.367], [8.736, 0.889, 18.752], [5.462, 0.458, 14.58], [3.533, 7.922, 14.3], [5.183, 1.864, 22.5], [8.675, 7.117, 22.494], [3.422, 9.51, 24.511], [6.93, 0.626, 20.805], [10.5, 8.479, 20.729], [1.647, 0.776, 19.031], [7.816, 2.108, 17.219], [1.675, 3.116, 24.086], [8.826, 7.245, 20.389], [5.174, 8.364, 24.084], [4.062, 10.769, 17.476], [10.334, 3.251, 20.614], [10.427, 5.701, 22.978], [3.426, 7.068, 24.453], [1.68, 7.112, 22.495], [10.423, 9.512, 24.508], [3.425, 10.949, 22.983], [6.952, 9.977, 18.781], [6.924, 7.071, 24.452], [6.925, 9.513, 24.51], [8.676, 1.869, 22.5], [10.446, 10.004, 19.254], [1.677, 4.582, 22.691], [6.119, 2.695, 16.294], [3.426, 4.262, 24.508], [3.426, 5.7, 22.978], [8.674, 8.367, 24.079], [5.177, 3.117, 24.082], [3.428, 1.82, 24.452], [8.578, 2.149, 20.4], [1.671, 1.862, 22.503], [8.633, 8.509, 15.552], [5.382, 8.348, 15.27], [6.925, 10.955, 22.985], [1.718, 2.184, 20.417], [7.174, 7.925, 17.59], [4.978, 5.78, 19.079], [8.676, 3.116, 24.086], [9.59, 5.571, 13.803], [10.37, 0.748, 20.867], [6.93, 1.822, 24.46], [3.572, 0.757, 20.712], [8.682, 1.861, 15.559], [1.651, 7.384, 20.375], [2.112, 6.306, 16.62], [2.444, 2.811, 11.148], [3.341, 8.447, 20.65], [1.626, 8.779, 18.858], [3.043, 7.87, 16.479], [8.529, 7.011, 16.823], [9.218, 6.288, 18.533], [4.557, 2.025, 17.014], [10.532, 9.981, 17.122], [6.694, 9.59, 15.179], [3.407, 5.11, 17.232], [0.061, 9.118, 15.552], [10.008, 10.506, 14.365], [2.027, 3.577, 13.717], [7.835, 5.672, 15.736], [1.645, 3.579, 18.895], [0.155, 7.235, 16.355], [8.549, 8.983, 19.454], [1.04, 9.658, 12.45], [6.123, 1.443, 18.58], [3.378, 4.756, 19.156], [5.315, 9.001, 19.34], [8.843, 3.442, 18.444], [2.693, 6.184, 14.704], [1.062, 5.591, 13.32], [4.367, 3.098, 18.545]]}, "run_times": ["melt and quench of 2 cells with the learned potential PET-MAD, 64 runs (170 atoms): 3,289 to 6,056 s each on 4 vCPUs (AMD EPYC, Intel Xeon).", "r²SCAN relaxation, 127 runs (170 atoms): 133 to 1,243 s each on 16 vCPUs (AMD EPYC, Intel Xeon).", "HSE06 single point, 4 runs (170 atoms): 658 to 1,104 s each on 16 vCPUs (AMD EPYC, Intel Xeon)."]}